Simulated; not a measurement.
{"formula": "Ag3AsS4", "space_group": "Pmn2_1", "property": "lattice thermal conductivity", "of": {"temperature_K": 600}, "method": {"name": "the phonons' Boltzmann equation with three-phonon, four-phonon and isotope scattering, and wave-like tunnelling between branches, on forces from r²SCAN", "program": "The DFT code, phono3py 4.13 and FourPhonon 1.3, with our own scripts for the force constants", "known_error": "In our tests near 300 K, some in PBEsol, crystals that were too anharmonic for this method or had imaginary modes came out at 0.3 to 4 times the measured value."}, "notes": ["An element's sites are numbered in the order in which the structure lists them.", "Wavevectors q are in the reciprocal axes of the conventional cell.", "The remaining notes are on the crystal's structure and ground state.", "r²SCAN puts Cu's and Ag's filled d levels too high, so such a compound's gap is typically 0.6 to 1.1 eV too narrow, and can close."], "caution": "Some of these results are doubtful; see the notes after them.", "values": {"conductivity_W_per_m_K": null}, "structure": {"cell": {"a": 7.817, "b": 6.987, "c": 6.615}, "sites": [["Ag", "2a", 0, 0.1495, 0], ["Ag", "4b", 0.2327, 0.3096, 0.46], ["As", "2a", 0, 0.8143, 0.4792], ["S", "2a", 0, 0.1029, 0.6101], ["S", "2a", 0, 0.8132, 0.1485], ["S", "4b", 0.2294, 0.6592, 0.5839]], "relaxed_in": "r²SCAN", "starting_structure": "a measured one from the Crystallography Open Database"}, "ground_state": {"method": "r²SCAN", "program": "dft", "energy_above_hull_meV_per_atom": 0, "magnetic_order": "none"}, "notes_on_the_results": {"notes": ["The conductivity isn't settled, since in displacements as large as thermal motion's at 600 K the cubic forces are 35.0% of the harmonic ones, and we trust force constants of the lattice at rest only up to 30%. The fitted force constants give no imaginary phonon.", "Its phonons' widths are on average 32.7% of their frequencies, counting none as over 100%, where we trust this perturbation theory only up to 8%. Without four-phonon scattering, whose calculated rates are unsure once they are so high, the mean width would be 19.5%. The solution itself came to 0.31 W/(m K), as a mean over directions. That and the figures below may be far off, and count as no values. In our tests, crystals that were too anharmonic mostly came out at 0.4 to 0.9 times their measured conductivities, but CuI at 4 times. The force constants were fitted to the forces in 86 randomly displaced supercells, with Born charges found by perturbation theory with r²SCAN.", "By direction, the solution came to 0.31 W/(m K) along a, 0.30 along b and 0.31 along c.", "The heat capacity is 1.80 MJ/(m³ K). In displacements as large as classical thermal motion's, the cubic forces are 35% of the harmonic ones. The strongest bonds set that figure, which says little of a loosely held atom. Over all the modes, most of which carry little heat, the phonons' widths are on average 32.7% of their frequencies, and would be 19.5% without four-phonon scattering. Four-phonon collisions make 42% of the scattering of those that carry the heat.", "Half of the heat is carried by phonons below 24 cm⁻¹, and nine tenths below 137, in a spectrum that reaches 395 and whose widest gap runs from 260 to 344. Half is carried by free paths of over 0.92 nm, in modes that hold 0.58% of the heat capacity. Half is carried by phonons that are faster than 1.3 km/s, and half by those that live longer than 0.65 ps. These medians follow whichever modes still carry the heat, so more scattering can raise them.", "By frequency, in steps of 25 cm⁻¹ from zero, the shares of the heat are 51, 24, 8, 5, 1, 2, 0, 1, 2 and 2%, with 5% above 250. By branch, counted from the lowest at each wavevector, the first 6 carry 26, 23, 4, 2, 2 and 1%, and the other 42 together 42%.", "These are the 8 modes with the largest shares of the heat on this mesh of 441 wavevectors, each with its number of equivalent wavevectors, its frequency, speed and lifetime, and their joint share: branch 1 at q = (1/7, 0, 0), ×2, 9 cm⁻¹, 1.5 km/s, 8.8 ps, 4.4%; branch 2 at q = (0, 0, 1/9), ×2, 8 cm⁻¹, 1.5 km/s, 9.5 ps, 4.2%; branch 1 at q = (0, 0, 1/9), ×2, 8 cm⁻¹, 1.3 km/s, 12 ps, 4.1%; branch 1 at q = (1/7, 0, 1/9), ×4, 12 cm⁻¹, 1.4 km/s, 5.1 ps, 4.0%; branch 2 at q = (0, 1/7, 0), ×2, 11 cm⁻¹, 1.5 km/s, 5.9 ps, 3.5%; branch 2 at q = (1/7, 0, 0), ×2, 10 cm⁻¹, 1.6 km/s, 5.9 ps, 3.4%; branch 1 at q = (0, 1/7, 0), ×2, 10 cm⁻¹, 1.4 km/s, 6.4 ps, 3.3%; branch 8 at q = (0, 1/7, 1/9), ×4, 36 cm⁻¹, 2.9 km/s, 0.65 ps, 2.3%. The modes nearest Γ also stand for the longer waves that the mesh misses, so their shares, and those of the lowest frequencies, depend on the mesh. The four-phonon rates are sampled at random, so the lifetime and share of a mode that is scattered mostly that way can be far off.", "It would be 12% higher without four-phonon scattering, the same with one isotope of each element, and the same by relaxation times, which treat every collision as resisting the flow. Tunnelling between modes gives 87% of it, or 0.27 W/(m K), which is left out of the shares of the heat above. Our own correction for the longest sound waves, which phono3py's mesh samples poorly, gives 2% of the conductivity. In grains of 100 nm, whose walls scatter every phonon, it is 0.30 W/(m K), or 97% as much. Of the heat in those grains, tunnelling aside, half is carried below 27 cm⁻¹ and nine tenths below 185, and the lowest three branches carry 51%. With the bulk crystal's tunnelling, the conductivity within such a grain is 0.31 W/(m K) along a, 0.29 along b and 0.31 along c. Tunnelling isn't calculated again for the mean values without four-phonon scattering, with one isotope of each element and in grains, but is held at 0.27 W/(m K).", "By the fitted force constants, the lowest optical mode at Γ is 26 cm⁻¹, with 88% of its kinetic energy on Ag (57% on Ag2 and 31% on Ag1) and 10% on S; and the lowest mode of the waves that double the cell, at q = (1/2, 1/2, 0), is 12 cm⁻¹, with 87% of its kinetic energy on Ag (50% on Ag2 and 37% on Ag1) and 12% on S. Under 40 cm⁻¹ the fit can be off by tens of cm⁻¹, and can hide a weak instability.", "At 600 K its phonons are strongly damped. Heat then also shifts their frequencies, which is left out, and can change the value by a third or more.", "In its harmonic spectrum, by frozen waves, a mode at Γ or on the zone's boundary is too soft, beside the calculation's noise, to be sure of its frequency or that it's real."]}, "run_times": {"this_property": ["Drawing of randomly displaced supercells: 1 s on 4 vCPUs (AMD EPYC).", "r²SCAN single point, 90 runs: from 10 s (64 atoms, 4 k-points) to 54 s (80 atoms, 12 k-points) on 16 vCPUs (AMD EPYC), summing to 34 min.", "r²SCAN DFPT permittivity and Born charges with their ground state (16 atoms, 72 k-points, 294-point k-mesh for the density and further k-points of its own for the field's response): 11 s on one H100 GPU.", "phono3py and FourPhonon, phonon Boltzmann transport with three-phonon scattering and randomly sampled four-phonon processes, after a fit of force constants to given forces (16 atoms, 441 three-phonon q-points): 2.4 min on 16 vCPUs (AMD EPYC).", "Together these used 9.8 vCPU-hours and 11 s of an H100."]}}